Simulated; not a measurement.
{"formula": "Na2ZnSnO4", "space_group": "P2/m", "property": "refractive index and optical absorption", "method": {"name": "r²SCAN by independent particles, moved to HSE06's gap, without excitons, local fields, phonons or spin–orbit coupling", "program": "dft", "known_error": "In our tests on 54 crystals with direct gaps over 1.2 eV, it missed the refractive index measured below the gap by 3% on average, while Abbe numbers were about a quarter too high, and absorption near the edge was often only half the measured."}, "notes": ["The onsets share the error of HSE06's gap. In our tests on 31 oxides and halides of Zn, Cd, Ga, In, Ge, Sn or Sb, HSE06's gap was nearly always narrower than the measured one, by 0.55 eV on average.", "The remaining notes are on the crystal's structure and ground state.", "The gap of an oxide of Zn, Cd, In or tetravalent Sn in r²SCAN is often half the real one."], "structure": {"cell": {"a": 5.413, "b": 3.136, "c": 5.677, "beta": 108.72}, "sites": [["Na", "1a", 0, 0, 0], ["Na", "1e", 0.5, 0.5, 0], ["Zn", "1f", 0, 0.5, 0.5], ["Sn", "1g", 0.5, 0, 0.5], ["O", "2m", 0.2464, 0, 0.7017], ["O", "2n", 0.2732, 0.5, 0.286]], "relaxed_in": "r²SCAN", "starting_structure": "a calculated one, made by putting other elements into a structure from the Materials Project or the Crystallography Open Database and relaxing it with the learned potential PET-OMat"}, "values": {"refractive_index_at_long_wavelengths": 1.82, "electronic_permittivity": 3.3, "refractive_index_at_589_nm": 1.85, "refractive_index_at_589_nm_by_polarisation": {"nearly perpendicular to the ab plane": 1.8, "along b": 1.87, "at 6° from a": 1.88}, "birefringence_at_long_wavelengths": 0.076, "birefringence_at_589_nm": 0.083, "abbe_number": 36, "onset_of_direct_absorption_at_1_per_μm_eV": 4.48, "onset_above_band_gap_eV": 1.09, "onset_of_direct_absorption_at_10_per_μm_eV": 5.03, "direct_absorption_at_589_nm_per_μm": 0, "efficiency_of_an_ideal_solar_cell_0.5_μm_thick_by_direct_absorption_percent": 0.1}, "ground_state": {"method": "r²SCAN", "program": "dft", "energy_above_hull_meV_per_atom": 32, "magnetic_order": "none"}, "notes_on_the_results": {"notes": ["Every transition is moved up by 1.12 eV, which makes the least direct gap 3.41 eV, as in HSE06. The band gap in HSE06 is 3.38 eV, and without phonons nothing is absorbed between the two.", "The transition across r²SCAN's least direct gap, at Γ, is forbidden or nearly so: its Kane energy 2|p|²/m is under 0.01 eV. The first transition at that point whose mean Kane energy is 1 eV or more lies 1.10 eV higher.", "Direct absorption that is under 1 per μm, but can still matter in a thick piece, begins at the least direct gap of 3.41 eV.", "Some polarisation reaches 1 per μm at 4.33 eV, and at 4.66 eV all of them do, a spread of 0.32 eV. The first polarisation lies nearly perpendicular to the bc plane and the last at 33° from c, 49° apart.", "Up to 10 eV, the mean ε₂, smoothed by 0.1 eV, has a peak of 4.3 at 9.6 eV."]}, "run_times": {"this_property": ["HSE06 single point with band energies (8 atoms, 96 k-points, bands at 4 k-points): 12 s on 16 vCPUs (AMD EPYC).", "r²SCAN single point with independent-particle optics (8 atoms, 180 k-points, 56 bands, k·p interpolation between the k-points): 25 s on 4 vCPUs (Intel Xeon).", "r²SCAN single point with independent-particle optics (8 atoms, 180 k-points, 1 k-point for the optics, 12 empty bands): 16 s on 4 vCPUs (Intel Xeon).", "Together these used 5.9 vCPU-minutes."]}}